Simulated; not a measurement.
{"formula": "CrFe5Rh6", "space_group": "Immm", "property": "magnetocrystalline anisotropy and orbital moments", "method": {"name": "r²SCAN with spin–orbit coupling, in the projected form, by second variation, summed by tetrahedra", "program": "dft", "known_error": "On 20 ferromagnetic metals in our tests, given their measured structures and orders, it had the measured easy direction for 16 and the anisotropy constant within a factor of two for 10, but another order can reverse its sign. r²SCAN has no unique form for spins that can tilt. On 60 random magnets with small cells, in the DFT code but with smearing, older PAW data and coarser k-meshes, the spin–orbit part in its multicollinear form, which we trust less, differed from the projected form's by a median of 21%, and had the other sign for 6. In the projected form, second variation came within 10% of self-consistent runs for 56 of the 58 of those that had both."}, "notes": ["These values belong to the calculated collinear order, which may well not be the real one, and another order would have others.", "The anisotropy field is 2K/M, the magnetic hardness is √(K/μ₀M²), and the bound on the energy product is for a coercivity as large as that field.", "The anisotropy is for 0 K, and includes the dipolar energy. We haven't tested the orbital moments against measurements.", "The remaining notes are on the crystal's structure and ground state.", "r²SCAN puts the magnetic metals Cr, Fe and Co too low in energy beside many of their compounds, so one that has been made can seem unstable, most of all where that element is among its competing phases.", "r²SCAN can give a metal moments that are too large, or that the real one lacks, and can choose the wrong order."], "caution": "The crystal's structure or ground state is in some doubt; see the notes after the results.", "values": {"anisotropy_constant_MJ_per_m3": 0.12, "anisotropy_energy_meV_per_magnetic_atom": 0.02, "easy_axis": "c", "hard_axis": "b", "direction_is_clear_of_the_k_point_error": true, "anisotropy_field_T": 0.22, "magnetic_hardness_parameter": 0.29, "bound_on_the_energy_product_kJ_per_m3": 197, "spin_magnetisation_T": 1.34, "orbital_moments_μB": {"spins along c": {"Cr": 0.005, "Fe1": 0.055, "Fe2": 0.061, "Fe3": 0.064, "Rh1": 0.059, "Rh2": 0.065}, "spins along a": {"Cr": 0.01, "Fe1": 0.057, "Fe2": 0.06, "Fe3": 0.067, "Rh1": 0.062, "Rh2": 0.064}}}, "structure": {"cell": {"a": 4.213, "b": 6.089, "c": 12.635}, "sites": [["Cr", "2a", 0, 0, 0], ["Fe", "2d", 0.5, 0, 0.5], ["Fe", "4i", 0, 0, 0.33], ["Fe", "4j", 0.5, 0, 0.1589], ["Rh", "4h", 0, 0.2341, 0.5], ["Rh", "8l", 0, 0.2574, 0.17]], "relaxed_in": "r²SCAN", "starting_structure": "a calculated one from the Alexandria database"}, "ground_state": {"method": "r²SCAN", "program": "dft", "energy_above_hull_meV_per_atom": 15, "magnetic_order": "ferrimagnetic"}, "notes_on_the_results": {"notes": ["In the calculated order, spins are opposed in all of the Cr–Fe3 pairs at 2.91 Å and in none of the Fe1–Fe2 pairs at 3.01 Å. An element's sites are numbered as they come in the structure. The real crystal's pattern can be another.", "Spin–orbit coupling is added to the collinear state by second variation. In r²SCAN the spin moments within atomic spheres are Cr −3.30, Fe1 3.38, Fe2 3.45, Fe3 3.41, Rh1 0.88, Rh2 0.98 μB. The magnetic atoms are taken to be those of Cr, Fe1, Fe2 and Fe3.", "The easiest direction is c. Spins along a cost 0.0199 meV per magnetic atom more, and along b, the hardest, 0.0691. The barrier between the first two is K = 0.118 MJ/m³, to within about 0.040 from the k-points and how they are summed.", "In meV per magnetic atom, the energy along a less that along c is made of +0.0377 from spin–orbit coupling in second variation with smearing, −0.0046 from removing the smearing and −0.0132 from the dipolar fields between the atoms (without a sample's shape). Half the change in each element's spin–orbit energy is Cr +0.0106, Fe +0.0032, Rh +0.0265. That splits what two elements cause together equally between them, and would add up to the first part if second order were exact.", "Orbital moments are means over a site's atoms, projected on orthogonalised (Löwdin) atomic orbitals, in second variation, and positive where parallel to the atom's spin.", "The dipolar part is summed over the spin density of the run without spin–orbit coupling. It leaves out each atom's field on itself, taking an atom to be all the points that lie nearest to it.", "In its projected form, r²SCAN sees the spin density only along the direction that is being tested, so a tilt of the spins away from that direction has no exchange field.", "The finest k-mesh has 1,944 points. The directions' energies are summed on it by tetrahedra, which have no smearing but converge more slowly with the k-mesh. The density, the spin and orbital moments and the elements' shares have a Gaussian smearing of 0.1 eV. The PAW data and the cutoff, of 561 eV, are the defaults of the DFT code.", "The remaining notes are on the crystal's structure and ground state.", "The crystal's relaxation moved far from the starting structure.", "Against the structure on which the magnetic orders were first compared, the lowest one's relaxation strains the crystal by up to 1.5% and shifts atoms by up to 0.08 Å.", "The ground state leaves out spin–orbit coupling, which is strong on Rh, and can change or remove the moments, and with them the order and any gap."]}, "run_times": {"this_property": ["r²SCAN single point (12 atoms, 243 k-points, spin-polarised): 53 s on 4 vCPUs (Intel Xeon).", "NumPy and SciPy, dipolar sum over the spin density: 8 s on 4 vCPUs (Intel Xeon).", "r²SCAN single point with force-theorem magnetic anisotropy, continued from the converged state (12 atoms, 243 k-points, 1,944-point k-mesh for the non-self-consistent bands, spin-polarised): 8.1 min on 4 vCPUs (Intel Xeon).", "Together these used 36 vCPU-minutes."]}}